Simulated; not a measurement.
{"material": "amorphous Hf₀.₅Si₀.₅O₁.₂₂N₀.₅₂ on 4H-SiC", "family": "amorphous insulators on GaN and silicon carbide", "design": {"channel": "4H-SiC", "host": "Si", "guest": "Hf", "share": 0.5, "nitrogen": 0.3}, "what": "one periodic stack of amorphous Hf₀.₅Si₀.₅O₁.₂₂N₀.₅₂ and 4H-SiC(0001), with two interfaces", "formula": "Hf20C120H24N24O56Si140", "method": "Quenched from the melt with the learned potential PET-MAD, and partly relaxed in r²SCAN with the channel's inner planes held. The barriers use this stack's line-up, HSE06 edges for the channel, and dielectric-dependent PBE0 edges for the vibrating glass. The channel is two mirrored halves, whose backs are capped with hydrogen and face each other across a gap.", "check_against_measurements": {"summary": "Barriers for holes were compared with 18 photoemission values from three groups, mostly of simple oxides on GaN. A change of insulator within one group's values was 0.63 eV off, against 1.03 eV for predicting no change, but among the metal oxides alone it was hardly better than predicting no change. Barriers for electrons failed the same check (1.6 eV off, no better than no change), and oxynitrides, the interface's own dipole and the other properties are unchecked.", "properties": {"barrier for holes": {"bar": "missed, with an error in a change of 0.63 eV, where 0.5 was allowed and predicting no change gives 1.03", "least_change_taken_as_resolved": "0.65 eV"}}, "failed": {"barrier for electrons": "an error in a change of 1.63 eV, against a bar of 0.50 and 1.60 for predicting no change"}}, "known_limit": "Against 12 measured cases on GaN and SiC, ten of this method's conduction edges were within about 0.8 eV, as often high as low. MgO's was about 3 eV too low, and that of an oxide of Al and Ti 1.5 eV too high. So a change in the barrier for electrons between insulators was no better than predicting none.", "caveats": ["By our own rule, a cell is partly crystallised if its cations' strongest Bragg peak is over half a perfect crystal's. Glassy ones have 0.15 to 0.4 of it, and some lie between.", "The hybrid's gaps of these glasses can miss those of real films by about 2 eV either way. Silica's is 9.9 eV against a measured 8.9 (Afanas'ev and Stesmans, 2000), and MgO's barriers on GaN are 2.3 eV for holes and 0.1 for electrons, against a measured 1.2 and 2.8 (Supardan and colleagues, 2019)."], "against_photoemission": "This very pair wasn't compared. In the check's Al₂Hf₂O₇ on 4H-SiC, the insulator's conduction edge over the channel's valence edge is 0.24 eV below one group's measured value, and the barrier for holes is 1.01 eV above one group's measured value. In the check's HfO₂ on 4H-SiC, the insulator's conduction edge over the channel's valence edge is 0.23 eV above one group's measured value, and the barrier for holes is 0.57 eV above one group's measured value. In the check's SiO₂ on 4H-SiC, the insulator's conduction edge over the channel's valence edge is 0.13 eV above one group's measured value, and the barrier for holes is 0.88 eV above one group's measured value. Nitrogen moves the valence edge, and this design may miss by another amount.", "quench_ps": 13.8, "partly_crystallised": false, "strongest_bragg_peak_of_the_cations": 0.221, "barriers_ev": {"electrons": 0.542, "holes": 1.81}, "r2scan_gap_at_one_k_point_ev": 2.017, "largest_force_left_ev_angstrom": 0.077, "structure_from_learned_potential": {"lattice_angstrom": [[9.228, 5.328, 0.0], [-9.228, 5.328, 0.0], [0.0, 0.0, 45.769]], "sites_fractional": [["Si", 0.9994, 0.5024, 0.6028], ["Si", 0.168, 0.8436, 0.6006], ["Si", 0.0021, 0.0059, 0.5994], ["Si", 0.1747, 0.3432, 0.6001], ["Si", 0.3399, 0.6714, 0.5971], ["Si", 0.3313, 0.1752, 0.5968], ["Si", 0.5031, 0.5055, 0.5971], ["Si", 0.6725, 0.8396, 0.5976], ["Si", 0.4987, 0.9967, 0.5973], ["Si", 0.6589, 0.3334, 0.5993], ["Si", 0.8425, 0.677, 0.6002], ["Si", 0.8398, 0.1693, 0.5966], ["C", 0.1678, 0.6712, 0.5881], ["C", 0.3351, 0.0057, 0.5854], ["C", 0.1666, 0.1749, 0.5846], ["C", 0.3364, 0.5048, 0.5837], ["C", 0.5033, 0.8353, 0.5835], ["C", 0.5005, 0.3385, 0.5837], ["C", 0.6725, 0.6713, 0.5856], ["C", 0.8357, 0.0033, 0.5836], ["C", 0.6676, 0.1686, 0.5855], ["C", 0.8332, 0.5016, 0.5879], ["C", 0.0045, 0.8381, 0.5843], ["C", 0.0062, 0.3416, 0.5865], ["Si", 0.1657, 0.667, 0.5448], ["Si", 0.3328, 0.0005, 0.5438], ["Si", 0.1661, 0.1682, 0.5438], ["Si", 0.3334, 0.5002, 0.5431], ["Si", 0.5006, 0.8335, 0.5429], ["Si", 0.5003, 0.3343, 0.5431], ["Si", 0.6683, 0.6676, 0.5439], ["Si", 0.8338, 0.0002, 0.5433], ["Si", 0.6665, 0.1669, 0.5438], ["Si", 0.8338, 0.5005, 0.5449], ["Si", 0.001, 0.8341, 0.5439], ["Si", 0.0018, 0.3356, 0.5444], ["C", 0.1667, 0.5, 0.5301], ["C", 0.3333, 0.8333, 0.5301], ["C", 0.1667, 1.0, 0.5301], ["C", 0.3333, 0.3333, 0.5301], ["C", 0.5, 0.6667, 0.5301], ["C", 0.5, 0.1667, 0.5301], ["C", 0.6667, 0.5, 0.5301], ["C", 0.8333, 0.8333, 0.5301], ["C", 0.6667, 1.0, 0.5301], ["C", 0.8333, 0.3333, 0.5301], ["C", 0.0, 0.6667, 0.5301], ["C", 0.0, 0.1667, 0.5301], ["Si", 0.1667, 0.5, 0.4887], ["Si", 0.3333, 0.8333, 0.4887], ["Si", 0.1667, 1.0, 0.4887], ["Si", 0.3333, 0.3333, 0.4887], ["Si", 0.5, 0.6667, 0.4887], ["Si", 0.5, 0.1667, 0.4887], ["Si", 0.6667, 0.5, 0.4887], ["Si", 0.8333, 0.8333, 0.4887], ["Si", 0.6667, 1.0, 0.4887], ["Si", 0.8333, 0.3333, 0.4887], ["Si", 0.0, 0.6667, 0.4887], ["Si", 0.0, 0.1667, 0.4887], ["C", 0.1667, 0.6667, 0.4749], ["C", 0.3333, 0.0, 0.4749], ["C", 0.1667, 0.1667, 0.4749], ["C", 0.3333, 0.5, 0.4749], ["C", 0.5, 0.8333, 0.4749], ["C", 0.5, 0.3333, 0.4749], ["C", 0.6667, 0.6667, 0.4749], ["C", 0.8333, 0.0, 0.4749], ["C", 0.6667, 0.1667, 0.4749], ["C", 0.8333, 0.5, 0.4749], ["C", 0.0, 0.8333, 0.4749], ["C", 0.0, 0.3333, 0.4749], ["Si", 0.1667, 0.6667, 0.4337], ["Si", 0.3333, 0.0, 0.4337], ["Si", 0.1667, 0.1667, 0.4337], ["Si", 0.3333, 0.5, 0.4337], ["Si", 0.5, 0.8333, 0.4337], ["Si", 0.5, 0.3333, 0.4337], ["Si", 0.6667, 0.6667, 0.4337], ["Si", 0.8333, 0.0, 0.4337], ["Si", 0.6667, 0.1667, 0.4337], ["Si", 0.8333, 0.5, 0.4337], ["Si", 0.0, 0.8333, 0.4337], ["Si", 0.0, 0.3333, 0.4337], ["C", 1.0, 0.5, 0.4201], ["C", 0.1667, 0.8333, 0.4201], ["C", 0.0, 0.0, 0.4201], ["C", 0.1667, 0.3333, 0.4201], ["C", 0.3333, 0.6667, 0.4201], ["C", 0.3333, 0.1667, 0.4201], ["C", 0.5, 0.5, 0.4201], ["C", 0.6667, 0.8333, 0.4201], ["C", 0.5, 1.0, 0.4201], ["C", 0.6667, 0.3333, 0.4201], ["C", 0.8333, 0.6667, 0.4201], ["C", 0.8333, 0.1667, 0.4201], ["Si", 1.0, 0.5, 0.3787], ["Si", 0.1667, 0.8333, 0.3787], ["Si", 0.0, 0.0, 0.3787], ["Si", 0.1667, 0.3333, 0.3787], ["Si", 0.3333, 0.6667, 0.3787], ["Si", 0.3333, 0.1667, 0.3787], ["Si", 0.5, 0.5, 0.3787], ["Si", 0.6667, 0.8333, 0.3787], ["Si", 0.5, 1.0, 0.3787], ["Si", 0.6667, 0.3333, 0.3787], ["Si", 0.8333, 0.6667, 0.3787], ["Si", 0.8333, 0.1667, 0.3787], ["C", 0.1667, 0.6667, 0.3649], ["C", 0.3333, 0.0, 0.3649], ["C", 0.1667, 0.1667, 0.3649], ["C", 0.3333, 0.5, 0.3649], ["C", 0.5, 0.8333, 0.3649], ["C", 0.5, 0.3333, 0.3649], ["C", 0.6667, 0.6667, 0.3649], ["C", 0.8333, 0.0, 0.3649], ["C", 0.6667, 0.1667, 0.3649], ["C", 0.8333, 0.5, 0.3649], ["C", 0.0, 0.8333, 0.3649], ["C", 0.0, 0.3333, 0.3649], ["H", 0.1667, 0.6667, 0.3415], ["H", 0.3333, 0.0, 0.3415], ["H", 0.1667, 0.1667, 0.3415], ["H", 0.3333, 0.5, 0.3415], ["H", 0.5, 0.8333, 0.3415], ["H", 0.5, 0.3333, 0.3415], ["H", 0.6667, 0.6667, 0.3415], ["H", 0.8333, 0.0, 0.3415], ["H", 0.6667, 0.1667, 0.3415], ["H", 0.8333, 0.5, 0.3415], ["H", 0.0, 0.8333, 0.3415], ["H", 0.0, 0.3333, 0.3415], ["Si", 0.9931, 0.495, 0.9986], ["Si", 0.1701, 0.8348, 0.9983], ["Si", 0.9972, 0.0044, 0.9967], ["Si", 0.1625, 0.3342, 0.0005], ["Si", 0.3299, 0.666, 0.9993], ["Si", 0.3311, 0.1704, 0.0001], ["Si", 0.4966, 0.5003, 0.0017], ["Si", 0.6629, 0.8331, 0.0008], ["Si", 0.5002, 0.0009, 0.9994], ["Si", 0.6611, 0.3298, 0.0017], ["Si", 0.8297, 0.6636, 0.9996], ["Si", 0.8291, 0.1629, 0.9985], ["C", 0.1628, 0.6649, 0.0124], ["C", 0.3333, 0.0029, 0.0126], ["C", 0.1626, 0.1662, 0.0133], ["C", 0.3293, 0.5012, 0.0146], ["C", 0.4952, 0.8326, 0.0139], ["C", 0.4968, 0.3335, 0.0147], ["C", 0.6651, 0.6665, 0.0144], ["C", 0.8316, 0.9999, 0.0132], ["C", 0.666, 0.1648, 0.0136], ["C", 0.8304, 0.4982, 0.0141], ["C", 0.0007, 0.8362, 0.0109], ["C", 0.9945, 0.33, 0.0132], ["Si", 0.166, 0.6662, 0.0543], ["Si", 0.3332, 0.0005, 0.0545], ["Si", 0.1653, 0.166, 0.0546], ["Si", 0.3325, 0.5007, 0.0553], ["Si", 0.4988, 0.8329, 0.0549], ["Si", 0.4994, 0.3335, 0.0555], ["Si", 0.6665, 0.6665, 0.0552], ["Si", 0.8336, 0.0003, 0.0546], ["Si", 0.6671, 0.1659, 0.055], ["Si", 0.8332, 0.5, 0.055], ["Si", 0.0005, 0.8345, 0.0538], ["Si", 0.9987, 0.3324, 0.0546], ["C", 0.1667, 0.5, 0.0686], ["C", 0.3333, 0.8333, 0.0686], ["C", 0.1667, 1.0, 0.0686], ["C", 0.3333, 0.3333, 0.0686], ["C", 0.5, 0.6667, 0.0686], ["C", 0.5, 0.1667, 0.0686], ["C", 0.6667, 0.5, 0.0686], ["C", 0.8333, 0.8333, 0.0686], ["C", 0.6667, 1.0, 0.0686], ["C", 0.8333, 0.3333, 0.0686], ["C", 0.0, 0.6667, 0.0686], ["C", 0.0, 0.1667, 0.0686], ["Si", 0.1667, 0.5, 0.11], ["Si", 0.3333, 0.8333, 0.11], ["Si", 0.1667, 1.0, 0.11], ["Si", 0.3333, 0.3333, 0.11], ["Si", 0.5, 0.6667, 0.11], ["Si", 0.5, 0.1667, 0.11], ["Si", 0.6667, 0.5, 0.11], ["Si", 0.8333, 0.8333, 0.11], ["Si", 0.6667, 1.0, 0.11], ["Si", 0.8333, 0.3333, 0.11], ["Si", 0.0, 0.6667, 0.11], ["Si", 0.0, 0.1667, 0.11], ["C", 0.1667, 0.6667, 0.1238], ["C", 0.3333, 0.0, 0.1238], ["C", 0.1667, 0.1667, 0.1238], ["C", 0.3333, 0.5, 0.1238], ["C", 0.5, 0.8333, 0.1238], ["C", 0.5, 0.3333, 0.1238], ["C", 0.6667, 0.6667, 0.1238], ["C", 0.8333, 0.0, 0.1238], ["C", 0.6667, 0.1667, 0.1238], ["C", 0.8333, 0.5, 0.1238], ["C", 0.0, 0.8333, 0.1238], ["C", 0.0, 0.3333, 0.1238], ["Si", 0.1667, 0.6667, 0.165], ["Si", 0.3333, 0.0, 0.165], ["Si", 0.1667, 0.1667, 0.165], ["Si", 0.3333, 0.5, 0.165], ["Si", 0.5, 0.8333, 0.165], ["Si", 0.5, 0.3333, 0.165], ["Si", 0.6667, 0.6667, 0.165], ["Si", 0.8333, 0.0, 0.165], ["Si", 0.6667, 0.1667, 0.165], ["Si", 0.8333, 0.5, 0.165], ["Si", 0.0, 0.8333, 0.165], ["Si", 0.0, 0.3333, 0.165], ["C", 1.0, 0.5, 0.1787], ["C", 0.1667, 0.8333, 0.1787], ["C", 0.0, 0.0, 0.1787], ["C", 0.1667, 0.3333, 0.1787], ["C", 0.3333, 0.6667, 0.1787], ["C", 0.3333, 0.1667, 0.1787], ["C", 0.5, 0.5, 0.1787], ["C", 0.6667, 0.8333, 0.1787], ["C", 0.5, 1.0, 0.1787], ["C", 0.6667, 0.3333, 0.1787], ["C", 0.8333, 0.6667, 0.1787], ["C", 0.8333, 0.1667, 0.1787], ["Si", 1.0, 0.5, 0.22], ["Si", 0.1667, 0.8333, 0.22], ["Si", 0.0, 0.0, 0.22], ["Si", 0.1667, 0.3333, 0.22], ["Si", 0.3333, 0.6667, 0.22], ["Si", 0.3333, 0.1667, 0.22], ["Si", 0.5, 0.5, 0.22], ["Si", 0.6667, 0.8333, 0.22], ["Si", 0.5, 1.0, 0.22], ["Si", 0.6667, 0.3333, 0.22], ["Si", 0.8333, 0.6667, 0.22], ["Si", 0.8333, 0.1667, 0.22], ["C", 0.1667, 0.6667, 0.2338], ["C", 0.3333, 0.0, 0.2338], ["C", 0.1667, 0.1667, 0.2338], ["C", 0.3333, 0.5, 0.2338], ["C", 0.5, 0.8333, 0.2338], ["C", 0.5, 0.3333, 0.2338], ["C", 0.6667, 0.6667, 0.2338], ["C", 0.8333, 0.0, 0.2338], ["C", 0.6667, 0.1667, 0.2338], ["C", 0.8333, 0.5, 0.2338], ["C", 0.0, 0.8333, 0.2338], ["C", 0.0, 0.3333, 0.2338], ["H", 0.1667, 0.6667, 0.2572], ["H", 0.3333, 0.0, 0.2572], ["H", 0.1667, 0.1667, 0.2572], ["H", 0.3333, 0.5, 0.2572], ["H", 0.5, 0.8333, 0.2572], ["H", 0.5, 0.3333, 0.2572], ["H", 0.6667, 0.6667, 0.2572], ["H", 0.8333, 0.0, 0.2572], ["H", 0.6667, 0.1667, 0.2572], ["H", 0.8333, 0.5, 0.2572], ["H", 0.0, 0.8333, 0.2572], ["H", 0.0, 0.3333, 0.2572], ["N", 0.1691, 0.8659, 0.6393], ["O", 0.5339, 0.5182, 0.7319], ["O", 0.4695, 0.3196, 0.8656], ["N", 0.9596, 0.6159, 0.7864], ["O", 0.8223, 0.1462, 0.9612], ["O", 0.2398, 0.0301, 0.8349], ["Hf", 0.6822, 0.163, 0.6519], ["N", 0.6935, 0.1939, 0.9016], ["N", 0.8081, 0.9843, 0.9136], ["N", 0.9798, 0.0118, 0.9583], ["Hf", 0.0111, 0.6718, 0.887], ["N", 0.0866, 0.6899, 0.8457], ["Si", 0.0801, 0.426, 0.728], ["O", 0.4063, 0.3931, 0.806], ["N", 0.7956, 0.5481, 0.8517], ["Hf", 0.8933, 0.5833, 0.7389], ["Hf", 0.4901, 0.3165, 0.7233], ["O", 0.6657, 0.841, 0.6333], ["Hf", 0.1259, 0.4691, 0.9348], ["Si", 0.2212, 0.1105, 0.7665], ["Si", 0.7522, 0.9126, 0.8795], ["O", 0.1011, 0.471, 0.6926], ["O", 0.7347, 0.7579, 0.8691], ["N", 0.6211, 0.3055, 0.6365], ["O", 0.9038, 0.4611, 0.9023], ["O", 0.9931, 0.4976, 0.6398], ["N", 0.1037, 0.59, 0.7418], ["N", 0.4149, 0.6035, 0.6826], ["O", 0.6757, 0.043, 0.7533], ["Hf", 0.1069, 0.8491, 0.8134], ["O", 0.1478, 0.6708, 0.9184], ["O", 0.2025, 0.8405, 0.9626], ["O", 0.3308, 0.1994, 0.632], ["N", 0.8674, 0.318, 0.8548], ["O", 0.1081, 0.9446, 0.773], ["O", 0.5184, 0.1435, 0.7334], ["Si", 0.5068, 0.6651, 0.951], ["Hf", 0.4569, 0.9893, 0.7662], ["Hf", 0.6158, 0.0103, 0.9271], ["O", 0.6463, 0.0312, 0.6876], ["O", 0.3335, 0.1991, 0.9644], ["O", 0.8737, 0.7034, 0.6355], ["Hf", 0.5429, 0.8299, 0.665], ["O", 0.5082, 0.0022, 0.9639], ["Si", 0.8745, 0.2887, 0.8922], ["N", 0.3381, 0.6694, 0.9589], ["O", 0.591, 0.2091, 0.8334], ["O", 0.6844, 0.7693, 0.6964], ["Hf", 0.4796, 0.4969, 0.8932], ["Si", 0.8557, 0.8456, 0.71], ["O", 0.4789, 0.7353, 0.7317], ["Hf", 0.4089, 0.2129, 0.8274], ["Si", 0.7837, 0.6963, 0.8411], ["Si", 0.3937, 0.7783, 0.815], ["O", 0.1369, 0.2006, 0.7787], ["O", 0.3769, 0.1329, 0.7827], ["Hf", 0.7921, 0.4715, 0.9422], ["Hf", 0.6701, 0.3477, 0.8739], ["O", 0.7181, 0.3913, 0.732], ["N", 0.2681, 0.7891, 0.7923], ["Hf", 0.9387, 0.5077, 0.8278], ["Si", 0.285, 0.7873, 0.94], ["O", 0.2855, 0.1909, 0.7358], ["Hf", 0.2948, 0.7033, 0.7149], ["Si", 0.0003, 0.8638, 0.6498], ["Si", 0.3244, 0.3368, 0.9514], ["Si", 0.408, 0.7674, 0.885], ["Si", 0.1229, 0.6298, 0.7789], ["N", 0.9311, 0.277, 0.7375], ["O", 0.5894, 0.6744, 0.9197], ["O", 0.3698, 0.7712, 0.8502], ["O", 0.1106, 0.4826, 0.796], ["N", 0.1704, 0.338, 0.9628], ["O", 0.341, 0.602, 0.8974], ["O", 0.3399, 0.8207, 0.6782], ["N", 0.4073, 0.6345, 0.8008], ["O", 0.3644, 0.6659, 0.6333], ["O", 0.8416, 0.1695, 0.6321], ["Hf", 0.2563, 0.4316, 0.7824], ["O", 0.3231, 0.3437, 0.9163], ["O", 0.8426, 0.7303, 0.7342], ["O", 0.9442, 0.5897, 0.6946], ["O", 0.586, 0.8793, 0.8825], ["O", 0.8955, 0.9913, 0.7275], ["O", 0.82, 0.3146, 0.6822], ["O", 0.4781, 0.3535, 0.6821], ["O", 0.6508, 0.4606, 0.9078], ["O", 0.852, 0.173, 0.799], ["O", 0.9261, 0.8308, 0.8277], ["O", 0.4891, 0.5042, 0.6332], ["Si", 0.3349, 0.9383, 0.6557], ["O", 0.6646, 0.6427, 0.8144], ["Hf", 0.8962, 0.1077, 0.7619], ["Si", 0.3588, 0.5199, 0.649], ["N", 0.0022, 0.0048, 0.6351], ["O", 0.9682, 0.8594, 0.6849], ["O", 0.9439, 0.7886, 0.9051], ["O", 0.3265, 0.8723, 0.736], ["N", 0.9805, 0.4783, 0.9615], ["Si", 0.4621, 0.2518, 0.6548], ["Hf", 0.7303, 0.1189, 0.8321], ["Hf", 0.8295, 0.8165, 0.9375], ["O", 0.8199, 0.0234, 0.8529], ["O", 0.6505, 0.3181, 0.9662], ["O", 0.5353, 0.943, 0.8073], ["N", 0.4013, 0.8773, 0.9123], ["N", 0.4731, 0.4978, 0.9641], ["N", 0.6494, 0.8201, 0.9638], ["Hf", 0.718, 0.191, 0.721], ["O", 0.2073, 0.3834, 0.6362], ["N", 0.9968, 0.2707, 0.913], ["Si", 0.9629, 0.4762, 0.675], ["O", 0.2351, 0.4471, 0.7393], ["Si", 0.934, 0.1226, 0.9376], ["Si", 0.4933, 0.5647, 0.8199], ["Si", 0.5301, 0.6405, 0.7123], ["N", 0.822, 0.652, 0.9625], ["N", 0.4878, 0.9706, 0.6351], ["O", 0.4108, 0.0964, 0.6729], ["O", 0.457, 0.5518, 0.8534]]}, "structure_after_r2scan": {"lattice_angstrom": [[9.228, 5.328, 0.0], [-9.228, 5.328, 0.0], [0.0, 0.0, 45.769]], "sites_fractional": [["Si", 0.999, 0.4996, 0.6026], ["Si", 0.1674, 0.8407, 0.6005], ["Si", 0.0009, 0.0031, 0.5999], ["Si", 0.1737, 0.3404, 0.5999], ["Si", 0.339, 0.6687, 0.5971], ["Si", 0.3313, 0.1732, 0.5971], ["Si", 0.5027, 0.5035, 0.5972], ["Si", 0.6719, 0.8372, 0.5976], ["Si", 0.4975, 0.9936, 0.5973], ["Si", 0.6587, 0.3315, 0.5996], ["Si", 0.8419, 0.6742, 0.6001], ["Si", 0.8404, 0.1673, 0.5966], ["C", 0.1673, 0.6687, 0.5882], ["C", 0.3347, 0.004, 0.5854], ["C", 0.166, 0.172, 0.5849], ["C", 0.3361, 0.5028, 0.5837], ["C", 0.5025, 0.8328, 0.5835], ["C", 0.5002, 0.3368, 0.5839], ["C", 0.6721, 0.6693, 0.5857], ["C", 0.8355, 0.0014, 0.5837], ["C", 0.6676, 0.1667, 0.5858], ["C", 0.8329, 0.4996, 0.5879], ["C", 0.0039, 0.8364, 0.5843], ["C", 0.0057, 0.3395, 0.5863], ["Si", 0.1657, 0.6666, 0.5448], ["Si", 0.3328, 0.0003, 0.5439], ["Si", 0.1659, 0.1677, 0.5439], ["Si", 0.3334, 0.4998, 0.5432], ["Si", 0.5006, 0.8331, 0.543], ["Si", 0.5003, 0.3341, 0.5432], ["Si", 0.6682, 0.6673, 0.544], ["Si", 0.8338, 0.9998, 0.5433], ["Si", 0.6664, 0.1664, 0.5439], ["Si", 0.8335, 0.4999, 0.5449], ["Si", 0.001, 0.8339, 0.5439], ["Si", 0.0018, 0.3351, 0.5443], ["C", 0.1667, 0.5, 0.5301], ["C", 0.3333, 0.8333, 0.5301], ["C", 0.1667, 1.0, 0.5301], ["C", 0.3333, 0.3333, 0.5301], ["C", 0.5, 0.6667, 0.5301], ["C", 0.5, 0.1667, 0.5301], ["C", 0.6667, 0.5, 0.5301], ["C", 0.8333, 0.8333, 0.5301], ["C", 0.6667, 1.0, 0.5301], ["C", 0.8333, 0.3333, 0.5301], ["C", 0.0, 0.6667, 0.5301], ["C", 0.0, 0.1667, 0.5301], ["Si", 0.1667, 0.5, 0.4887], ["Si", 0.3333, 0.8333, 0.4887], ["Si", 0.1667, 1.0, 0.4887], ["Si", 0.3333, 0.3333, 0.4887], ["Si", 0.5, 0.6667, 0.4887], ["Si", 0.5, 0.1667, 0.4887], ["Si", 0.6667, 0.5, 0.4887], ["Si", 0.8333, 0.8333, 0.4887], ["Si", 0.6667, 1.0, 0.4887], ["Si", 0.8333, 0.3333, 0.4887], ["Si", 0.0, 0.6667, 0.4887], ["Si", 0.0, 0.1667, 0.4887], ["C", 0.1667, 0.6667, 0.4749], ["C", 0.3333, 0.0, 0.4749], ["C", 0.1667, 0.1667, 0.4749], ["C", 0.3333, 0.5, 0.4749], ["C", 0.5, 0.8333, 0.4749], ["C", 0.5, 0.3333, 0.4749], ["C", 0.6667, 0.6667, 0.4749], ["C", 0.8333, 0.0, 0.4749], ["C", 0.6667, 0.1667, 0.4749], ["C", 0.8333, 0.5, 0.4749], ["C", 0.0, 0.8333, 0.4749], ["C", 0.0, 0.3333, 0.4749], ["Si", 0.1667, 0.6667, 0.4337], ["Si", 0.3333, 0.0, 0.4337], ["Si", 0.1667, 0.1667, 0.4337], ["Si", 0.3333, 0.5, 0.4337], ["Si", 0.5, 0.8333, 0.4337], ["Si", 0.5, 0.3333, 0.4337], ["Si", 0.6667, 0.6667, 0.4337], ["Si", 0.8333, 0.0, 0.4337], ["Si", 0.6667, 0.1667, 0.4337], ["Si", 0.8333, 0.5, 0.4337], ["Si", 0.0, 0.8333, 0.4337], ["Si", 0.0, 0.3333, 0.4337], ["C", 1.0, 0.5, 0.4201], ["C", 0.1667, 0.8333, 0.4201], ["C", 0.0, 0.0, 0.4201], ["C", 0.1667, 0.3333, 0.4201], ["C", 0.3333, 0.6667, 0.4201], ["C", 0.3333, 0.1667, 0.4201], ["C", 0.5, 0.5, 0.4201], ["C", 0.6667, 0.8333, 0.4201], ["C", 0.5, 1.0, 0.4201], ["C", 0.6667, 0.3333, 0.4201], ["C", 0.8333, 0.6667, 0.4201], ["C", 0.8333, 0.1667, 0.4201], ["Si", 1.0, 0.5, 0.3787], ["Si", 0.1667, 0.8333, 0.3787], ["Si", 0.0, 0.0, 0.3787], ["Si", 0.1667, 0.3333, 0.3787], ["Si", 0.3333, 0.6667, 0.3787], ["Si", 0.3333, 0.1667, 0.3787], ["Si", 0.5, 0.5, 0.3787], ["Si", 0.6667, 0.8333, 0.3787], ["Si", 0.5, 1.0, 0.3787], ["Si", 0.6667, 0.3333, 0.3787], ["Si", 0.8333, 0.6667, 0.3787], ["Si", 0.8333, 0.1667, 0.3787], ["C", 0.1667, 0.6667, 0.3649], ["C", 0.3333, 0.0, 0.3649], ["C", 0.1667, 0.1667, 0.3649], ["C", 0.3333, 0.5, 0.3649], ["C", 0.5, 0.8333, 0.3649], ["C", 0.5, 0.3333, 0.3649], ["C", 0.6667, 0.6667, 0.3649], ["C", 0.8333, 0.0, 0.3649], ["C", 0.6667, 0.1667, 0.3649], ["C", 0.8333, 0.5, 0.3649], ["C", 0.0, 0.8333, 0.3649], ["C", 0.0, 0.3333, 0.3649], ["H", 0.1667, 0.6667, 0.3415], ["H", 0.3333, 0.0, 0.3415], ["H", 0.1667, 0.1667, 0.3415], ["H", 0.3333, 0.5, 0.3415], ["H", 0.5, 0.8333, 0.3415], ["H", 0.5, 0.3333, 0.3415], ["H", 0.6667, 0.6667, 0.3415], ["H", 0.8333, 0.0, 0.3415], ["H", 0.6667, 0.1667, 0.3415], ["H", 0.8333, 0.5, 0.3415], ["H", 0.0, 0.8333, 0.3415], ["H", 0.0, 0.3333, 0.3415], ["Si", 0.9936, 0.4918, 0.999], ["Si", 0.1704, 0.8312, 0.9983], ["Si", 0.9973, 0.9999, 0.9971], ["Si", 0.163, 0.3309, 0.0009], ["Si", 0.3299, 0.6628, 0.9997], ["Si", 0.3311, 0.1668, 0.0006], ["Si", 0.4963, 0.4965, 0.0021], ["Si", 0.6622, 0.8299, 0.0006], ["Si", 0.5005, 0.9984, 0.9994], ["Si", 0.6617, 0.3275, 0.0018], ["Si", 0.8292, 0.6599, 0.0003], ["Si", 0.8296, 0.1593, 0.9987], ["C", 0.1629, 0.6621, 0.0126], ["C", 0.3333, 0.9998, 0.0126], ["C", 0.1627, 0.163, 0.0136], ["C", 0.3296, 0.4986, 0.0149], ["C", 0.4954, 0.8305, 0.0138], ["C", 0.4973, 0.3304, 0.0148], ["C", 0.6647, 0.6642, 0.0144], ["C", 0.8312, 0.9964, 0.0132], ["C", 0.6664, 0.1625, 0.0135], ["C", 0.8306, 0.4952, 0.0144], ["C", 0.0012, 0.8326, 0.0111], ["C", 0.9948, 0.327, 0.0133], ["Si", 0.166, 0.6656, 0.0544], ["Si", 0.3333, 1.0, 0.0545], ["Si", 0.1652, 0.1653, 0.0548], ["Si", 0.3324, 0.5003, 0.0554], ["Si", 0.4989, 0.8326, 0.0549], ["Si", 0.4995, 0.333, 0.0556], ["Si", 0.6663, 0.6662, 0.0552], ["Si", 0.8333, 0.9996, 0.0546], ["Si", 0.6672, 0.1656, 0.0549], ["Si", 0.8332, 0.4992, 0.0552], ["Si", 0.0008, 0.8339, 0.0539], ["Si", 0.9986, 0.3317, 0.0547], ["C", 0.1667, 0.5, 0.0686], ["C", 0.3333, 0.8333, 0.0686], ["C", 0.1667, 1.0, 0.0686], ["C", 0.3333, 0.3333, 0.0686], ["C", 0.5, 0.6667, 0.0686], ["C", 0.5, 0.1667, 0.0686], ["C", 0.6667, 0.5, 0.0686], ["C", 0.8333, 0.8333, 0.0686], ["C", 0.6667, 1.0, 0.0686], ["C", 0.8333, 0.3333, 0.0686], ["C", 0.0, 0.6667, 0.0686], ["C", 0.0, 0.1667, 0.0686], ["Si", 0.1667, 0.5, 0.11], ["Si", 0.3333, 0.8333, 0.11], ["Si", 0.1667, 1.0, 0.11], ["Si", 0.3333, 0.3333, 0.11], ["Si", 0.5, 0.6667, 0.11], ["Si", 0.5, 0.1667, 0.11], ["Si", 0.6667, 0.5, 0.11], ["Si", 0.8333, 0.8333, 0.11], ["Si", 0.6667, 1.0, 0.11], ["Si", 0.8333, 0.3333, 0.11], ["Si", 0.0, 0.6667, 0.11], ["Si", 0.0, 0.1667, 0.11], ["C", 0.1667, 0.6667, 0.1238], ["C", 0.3333, 0.0, 0.1238], ["C", 0.1667, 0.1667, 0.1238], ["C", 0.3333, 0.5, 0.1238], ["C", 0.5, 0.8333, 0.1238], ["C", 0.5, 0.3333, 0.1238], ["C", 0.6667, 0.6667, 0.1238], ["C", 0.8333, 0.0, 0.1238], ["C", 0.6667, 0.1667, 0.1238], ["C", 0.8333, 0.5, 0.1238], ["C", 0.0, 0.8333, 0.1238], ["C", 0.0, 0.3333, 0.1238], ["Si", 0.1667, 0.6667, 0.165], ["Si", 0.3333, 0.0, 0.165], ["Si", 0.1667, 0.1667, 0.165], ["Si", 0.3333, 0.5, 0.165], ["Si", 0.5, 0.8333, 0.165], ["Si", 0.5, 0.3333, 0.165], ["Si", 0.6667, 0.6667, 0.165], ["Si", 0.8333, 0.0, 0.165], ["Si", 0.6667, 0.1667, 0.165], ["Si", 0.8333, 0.5, 0.165], ["Si", 0.0, 0.8333, 0.165], ["Si", 0.0, 0.3333, 0.165], ["C", 1.0, 0.5, 0.1787], ["C", 0.1667, 0.8333, 0.1787], ["C", 0.0, 0.0, 0.1787], ["C", 0.1667, 0.3333, 0.1787], ["C", 0.3333, 0.6667, 0.1787], ["C", 0.3333, 0.1667, 0.1787], ["C", 0.5, 0.5, 0.1787], ["C", 0.6667, 0.8333, 0.1787], ["C", 0.5, 1.0, 0.1787], ["C", 0.6667, 0.3333, 0.1787], ["C", 0.8333, 0.6667, 0.1787], ["C", 0.8333, 0.1667, 0.1787], ["Si", 1.0, 0.5, 0.22], ["Si", 0.1667, 0.8333, 0.22], ["Si", 0.0, 0.0, 0.22], ["Si", 0.1667, 0.3333, 0.22], ["Si", 0.3333, 0.6667, 0.22], ["Si", 0.3333, 0.1667, 0.22], ["Si", 0.5, 0.5, 0.22], ["Si", 0.6667, 0.8333, 0.22], ["Si", 0.5, 1.0, 0.22], ["Si", 0.6667, 0.3333, 0.22], ["Si", 0.8333, 0.6667, 0.22], ["Si", 0.8333, 0.1667, 0.22], ["C", 0.1667, 0.6667, 0.2338], ["C", 0.3333, 0.0, 0.2338], ["C", 0.1667, 0.1667, 0.2338], ["C", 0.3333, 0.5, 0.2338], ["C", 0.5, 0.8333, 0.2338], ["C", 0.5, 0.3333, 0.2338], ["C", 0.6667, 0.6667, 0.2338], ["C", 0.8333, 0.0, 0.2338], ["C", 0.6667, 0.1667, 0.2338], ["C", 0.8333, 0.5, 0.2338], ["C", 0.0, 0.8333, 0.2338], ["C", 0.0, 0.3333, 0.2338], ["H", 0.1667, 0.6667, 0.2572], ["H", 0.3333, 0.0, 0.2572], ["H", 0.1667, 0.1667, 0.2572], ["H", 0.3333, 0.5, 0.2572], ["H", 0.5, 0.8333, 0.2572], ["H", 0.5, 0.3333, 0.2572], ["H", 0.6667, 0.6667, 0.2572], ["H", 0.8333, 0.0, 0.2572], ["H", 0.6667, 0.1667, 0.2572], ["H", 0.8333, 0.5, 0.2572], ["H", 0.0, 0.8333, 0.2572], ["H", 0.0, 0.3333, 0.2572], ["N", 0.1686, 0.8635, 0.6392], ["O", 0.5277, 0.5063, 0.7324], ["O", 0.4644, 0.298, 0.8665], ["N", 0.9604, 0.5945, 0.7864], ["O", 0.823, 0.1371, 0.9613], ["O", 0.2418, 0.0012, 0.8367], ["Hf", 0.6832, 0.1572, 0.6514], ["N", 0.6931, 0.1781, 0.9021], ["N", 0.8111, 0.9719, 0.9132], ["N", 0.9793, 0.0017, 0.9586], ["Hf", 0.0093, 0.6521, 0.8859], ["N", 0.088, 0.6608, 0.845], ["Si", 0.081, 0.4069, 0.7273], ["O", 0.4054, 0.3694, 0.8067], ["N", 0.7999, 0.5287, 0.8535], ["Hf", 0.8945, 0.5668, 0.7389], ["Hf", 0.4883, 0.3055, 0.7238], ["O", 0.665, 0.8382, 0.6334], ["Hf", 0.1235, 0.4586, 0.935], ["Si", 0.2184, 0.0896, 0.7676], ["Si", 0.751, 0.8949, 0.8797], ["O", 0.1003, 0.4536, 0.6919], ["O", 0.7301, 0.7376, 0.8696], ["N", 0.6206, 0.2999, 0.6367], ["O", 0.9077, 0.4458, 0.9029], ["O", 0.9929, 0.4908, 0.6397], ["N", 0.1063, 0.5702, 0.7418], ["N", 0.4121, 0.5964, 0.6826], ["O", 0.6747, 0.0293, 0.7529], ["Hf", 0.1081, 0.8267, 0.8137], ["O", 0.1472, 0.6616, 0.9182], ["O", 0.2032, 0.8331, 0.9626], ["O", 0.3307, 0.1972, 0.6324], ["N", 0.8642, 0.2968, 0.8554], ["O", 0.1059, 0.9231, 0.774], ["O", 0.5181, 0.1325, 0.7349], ["Si", 0.5047, 0.657, 0.951], ["Hf", 0.4544, 0.971, 0.7662], ["Hf", 0.6156, 0.9948, 0.928], ["O", 0.6454, 0.023, 0.687], ["O", 0.3327, 0.1928, 0.965], ["O", 0.8729, 0.697, 0.6355], ["Hf", 0.5407, 0.8238, 0.6646], ["O", 0.5098, 0.9977, 0.9638], ["Si", 0.8739, 0.273, 0.8927], ["N", 0.3368, 0.6625, 0.9592], ["O", 0.5879, 0.1878, 0.8341], ["O", 0.6806, 0.7587, 0.698], ["Hf", 0.4798, 0.4825, 0.8936], ["Si", 0.8526, 0.8293, 0.7107], ["O", 0.4673, 0.7201, 0.7322], ["Hf", 0.4048, 0.188, 0.8288], ["Si", 0.7818, 0.6725, 0.8424], ["Si", 0.395, 0.7571, 0.8146], ["O", 0.1354, 0.1795, 0.7803], ["O", 0.3725, 0.1087, 0.7841], ["Hf", 0.797, 0.4694, 0.9423], ["Hf", 0.6638, 0.326, 0.8749], ["O", 0.7162, 0.3794, 0.7319], ["N", 0.2683, 0.7661, 0.7922], ["Hf", 0.9359, 0.4832, 0.8276], ["Si", 0.2828, 0.7772, 0.9399], ["O", 0.2868, 0.1752, 0.7374], ["Hf", 0.2876, 0.6941, 0.714], ["Si", 0.9974, 0.8578, 0.6498], ["Si", 0.3235, 0.3298, 0.9518], ["Si", 0.4076, 0.754, 0.8851], ["Si", 0.1231, 0.6072, 0.7787], ["N", 0.9274, 0.2616, 0.7369], ["O", 0.5872, 0.6617, 0.9199], ["O", 0.373, 0.757, 0.85], ["O", 0.112, 0.46, 0.7954], ["N", 0.1704, 0.3322, 0.9632], ["O", 0.339, 0.5885, 0.8976], ["O", 0.3378, 0.8166, 0.6781], ["N", 0.4088, 0.6126, 0.8011], ["O", 0.3634, 0.6621, 0.6334], ["O", 0.8443, 0.1671, 0.6321], ["Hf", 0.2565, 0.4087, 0.7821], ["O", 0.3225, 0.3326, 0.9167], ["O", 0.8401, 0.7102, 0.734], ["O", 0.9549, 0.5816, 0.6952], ["O", 0.5858, 0.8643, 0.883], ["O", 0.8954, 0.9721, 0.7296], ["O", 0.8182, 0.3066, 0.6821], ["O", 0.4771, 0.3463, 0.6828], ["O", 0.6498, 0.4458, 0.9079], ["O", 0.8495, 0.1604, 0.7993], ["O", 0.9292, 0.8051, 0.8302], ["O", 0.488, 0.5013, 0.6334], ["Si", 0.334, 0.9343, 0.6555], ["O", 0.6648, 0.6164, 0.8155], ["Hf", 0.8914, 0.0943, 0.7619], ["Si", 0.3565, 0.515, 0.6489], ["N", 0.9957, 0.9969, 0.6356], ["O", 0.9644, 0.8485, 0.6851], ["O", 0.9342, 0.7585, 0.9061], ["O", 0.319, 0.86, 0.7361], ["N", 0.9816, 0.4732, 0.9617], ["Si", 0.4627, 0.2482, 0.6549], ["Hf", 0.728, 0.0991, 0.8325], ["Hf", 0.8304, 0.8053, 0.9378], ["O", 0.8169, 0.0005, 0.8521], ["O", 0.6548, 0.3192, 0.9662], ["O", 0.5356, 0.9226, 0.8068], ["N", 0.4017, 0.8652, 0.9125], ["N", 0.4713, 0.4912, 0.9645], ["N", 0.6475, 0.8137, 0.9633], ["Hf", 0.7149, 0.1783, 0.7207], ["O", 0.2053, 0.3798, 0.6361], ["N", 0.9972, 0.2576, 0.9137], ["Si", 0.9646, 0.4646, 0.6747], ["O", 0.2295, 0.4168, 0.7392], ["Si", 0.9339, 0.1106, 0.9377], ["Si", 0.4923, 0.541, 0.8202], ["Si", 0.5238, 0.6291, 0.7127], ["N", 0.8201, 0.645, 0.9632], ["N", 0.4859, 0.9653, 0.6351], ["O", 0.4111, 0.0921, 0.6729], ["O", 0.4553, 0.5321, 0.8537]]}, "definitions": "The barrier for holes is the channel's valence edge less the insulator's, and that for electrons is the insulator's conduction edge less the channel's. By our own rule, the glass's valence edge passes over one filled level for every 20 anions, which in oxides usually puts it 0.2 to 0.7 eV under the highest, and with nitrogen can put it further. Its conduction edge passes over up to as many empty levels that are spread over fewer than ten atoms.", "run_times": ["r²SCAN and HSE06 on the channel's crystal (8 atoms): 8 s on 16 vCPUs (Intel Xeon).", "melt, quench and vibrations of the glass with PET-MAD, 6 runs (115 atoms): 854 to 1,051 s each on 4 vCPUs (Intel Xeon).", "r²SCAN relaxation of the glass in the DFT code, 6 runs (115 atoms): 236 to 653 s each on 16 vCPUs (AMD EPYC, Intel Xeon).", "levels of the glass in the DFT code, once with HSE06 and twice with dielectric-dependent PBE0, 6 runs (115 atoms): 371 to 862 s each on 16 vCPUs (AMD EPYC, Intel Xeon).", "melt and quench of the insulator on the channel with PET-MAD, 10 runs (288 atoms): 654 to 2,501 s each on 16 vCPUs (AMD EPYC, Intel Xeon).", "r²SCAN relaxation of the stack in the DFT code, 10 runs (384 atoms): 278 to 781 s each on 16 vCPUs (AMD EPYC, Intel Xeon)."]}